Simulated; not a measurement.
{"material": "amorphous Al₃₈Y₃₂Si₃₀ oxynitride with 13% N", "nominal_atomic_percent": {"Al": 14.91, "N": 7.9, "O": 52.87, "Si": 11.77, "Y": 12.55}, "how_its_cells_were_made": "The learned potential PET-MAD-S 1.6 cooled 6 melts of about 102 atoms (starting temperature 3800 to 4300 K) at 84 to 94 K/ps, with its pressure corrected to DFT's, to 45% of their starting temperature, and then to 300 K in a few ps. VASP, in r²SCAN+rVV10 without spin, then relaxed each glass's atoms and volume at 0 K. Springs kept the hot anions from pairing. So fast a quench leaves more disorder than a real glass has, and the composition may really crystallise or unmix.", "cell": "Number 4 of 6. One cell's values scatter about the glass's.", "atoms_in_the_cell": {"Al": 16, "N": 8, "O": 54, "Si": 12, "Y": 12}, "structure": {"method": "A learned potential's quench, last relaxed in r²SCAN+rVV10 by our DFT code.", "cubic_cell_side_angstrom": 10.86, "positions_angstrom": {"Al": [[2.31, 3.44, 6.37], [8.08, 10.29, 2.09], [3.04, 10.44, 2.29], [9.7, 0.95, 1.08], [4.58, 7.18, 6.16], [7.25, 2.52, 4.19], [0.04, 4.45, 5.73], [2.46, 7.59, 3.85], [4.37, 5.03, 4.52], [6.77, 5.43, 2.74], [4.36, 8.01, 9.12], [9.48, 3.58, 2.53], [0.17, 7.55, 2.33], [2.03, 8.25, 6.96], [9.9, 0.19, 9.02], [8.87, 4.49, 8.14]], "N": [[2.64, 0.92, 9.87], [3.6, 7.59, 7.56], [10.09, 0.82, 7.3], [1.52, 10.01, 7.38], [7.66, 5.98, 4.46], [5.19, 4.55, 3.01], [1.42, 4.91, 6.88], [8.53, 9.81, 3.76]], "O": [[5.58, 7.24, 10.16], [6.17, 7.15, 2.49], [1.47, 2.92, 0.35], [1.46, 6.45, 2.92], [7.33, 5.23, 1.05], [3.76, 3.7, 5.43], [1.76, 8.12, 5.3], [3.31, 0.64, 3.71], [4.41, 10.59, 1.25], [6.8, 3.62, 5.55], [3.26, 8.54, 10.34], [10.36, 2.08, 2.28], [7.79, 5.53, 7.22], [5.89, 1.51, 3.84], [7.08, 10.61, 7.14], [8.63, 1.79, 5.04], [8.9, 6.74, 10.5], [10.05, 9.3, 9.13], [7.95, 1.13, 1.48], [6.05, 8.25, 6.22], [5.3, 9.46, 8.57], [3.88, 6.74, 4.56], [4.95, 4.07, 8.72], [4.81, 2.9, 0.76], [1.01, 2.96, 5.27], [8.15, 0.34, 9.51], [9.5, 10.03, 1.01], [10.22, 5.55, 8.45], [5.71, 1.29, 8.96], [9.65, 3.54, 6.8], [7.69, 8.33, 8.24], [0.26, 9.03, 3.22], [0.95, 7.36, 8.19], [6.82, 9.57, 1.09], [3.02, 8.71, 2.57], [10.08, 9.21, 5.94], [3.04, 2.39, 7.58], [0.25, 0.16, 4.83], [10.09, 6.2, 5.66], [7.76, 2.17, 7.6], [1.62, 0.46, 1.55], [4.63, 0.76, 6.06], [7.82, 3.63, 2.96], [2.69, 3.61, 2.56], [8.21, 4.28, 9.76], [1.76, 5.16, 9.62], [0.58, 7.34, 0.64], [3.73, 5.1, 0.68], [10.12, 4.49, 3.96], [5.28, 9.82, 4.05], [9.52, 6.87, 2.91], [9.89, 4.58, 1.08], [10.73, 1.0, 10.45], [5.45, 5.61, 6.0]], "Si": [[9.35, 5.98, 4.22], [7.03, 5.21, 5.83], [6.5, 9.13, 7.52], [4.82, 0.45, 4.46], [1.51, 1.32, 0.11], [8.7, 5.25, 0.16], [4.14, 3.96, 1.87], [7.14, 0.85, 8.34], [0.22, 10.54, 6.46], [9.1, 1.98, 6.55], [10.12, 9.72, 4.27], [1.01, 5.66, 8.29]], "Y": [[1.17, 8.78, 10.1], [5.74, 5.12, 10.35], [1.45, 5.17, 1.01], [6.86, 8.38, 4.1], [8.2, 8.72, 10.41], [3.11, 3.22, 9.65], [1.47, 1.95, 3.45], [9.61, 7.55, 7.49], [5.88, 0.99, 0.5], [5.2, 2.85, 6.95], [3.43, 0.17, 7.99], [4.85, 8.37, 1.23]]}}, "density": {"method": "The volume that VASP's r²SCAN+rVV10 gave after the learned potential's quench.", "known_error": "It was 4% from the measured density (root mean square) in 45 oxide glasses and dense films.", "g_per_cm3": 3.64}, "thermal_conductivity": {"method": "Calculated by the harmonic theory of Allen and Feldman, in r²SCAN+rVV10 without spin, by our plane-wave PAW DFT code. That relaxed the cell's atoms again at its volume, to 0.003 eV/Å, and found its force constants by perturbation theory, at 500 eV and Γ. They were interpolated to 4×4×4 wavevectors, with the long-ranged forces of the Born charges. A mode's diffusivity sums its couplings to the others by the heat flux, and we gave that sum's delta function a Gaussian's standard deviation of 1.3 meV, which is four spacings of the lower half of the modes. The modes have Bose–Einstein statistics, and the structure is frozen at every temperature. Anharmonicity, the long free paths of sound waves, any electrons' heat and a film's interfaces are left out.", "known_error": "It usually reads low, and it failed its check on films. For about 55 bulk oxide glasses at room temperature, it gave a median 0.8 of the measured value, and 0.65 to 1.1 for eight in ten. About a quarter of those were measured as diffusivities, which we multiplied by our own heat capacities. For 19 oxide and nitride films the median was 0.8 too, but that range was 0.5 to 1.6, and it predicted the changes between one laboratory's films no better than assuming none. In–Zn and In–Ga–Zn oxides read 0.45 to 0.75, and no oxide of Hf or Zr could be checked. Other temperatures are nearly unchecked, and the cold values can be much lower still, as Si₃N₄'s was at 100 K.", "at_300_k_w_per_m_k": 0.939, "along_x_y_and_z_at_300_k_w_per_m_k": [0.991, 0.826, 1.0], "by_temperature_w_per_m_k": {"100 K": 0.449, "150 K": 0.638, "200 K": 0.772, "250 K": 0.869, "300 K": 0.939, "400 K": 1.03, "500 K": 1.08, "600 K": 1.12}}, "dielectric_response": {"method": "Perturbation theory in r²SCAN+rVV10 by our DFT code, on a shifted 2×2×2 mesh, with the ions' part from the harmonic modes at Γ. One soft mode can dominate that part in a cell.", "known_error": "These weren't themselves checked against measurements. In 356 oxide cells both constants were a median 2% above those of a method in VASP, whose static constant erred by about 25% against measured oxides. That one was 1.6 to 1.8 times too high for five of nine films with much La or Zr, and only 0.4 to 0.6 of the four highest measured constants, those of Nb₂O₅, SrTa₂O₆, LaLuO₃ and a bismuth borate.", "electronic_dielectric_constant": 3.2, "static_dielectric_constant": 10.3, "mean_born_charges_e": {"Al": 2.69, "N": -2.23, "O": -1.98, "Si": 3.16, "Y": 3.66}}, "run_times": ["r²SCAN+rVV10 relaxation, perturbation theory with a field and Allen–Feldman sums in our DFT code (102 atoms): 425 s on 16 vCPUs (AMD EPYC)."]}